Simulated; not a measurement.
{"formula": "LaGaOSe2", "space_group": "Pca2_1", "property": "surface energy and band edges", "of": {"face": "(0 1 0)", "termination": "Se, with Ga at 0.21 Å beneath it as cut"}, "method": {"name": "r²SCAN on a slab, with HSE06 for the band edges that are marked so", "program": "dft", "known_error": "In our tests on ten faces, ionisation energies were on average 0.4 eV off in HSE06 and 0.8 in r²SCAN, and up to 1.1 and 1.7 too low (MgO), and seven faces' affinities 0.3 and 0.4 eV off on average, and up to 0.9 and 1.2; the surface energy is untested."}, "notes": ["The band edges are the crystal's own, and leave out the face's states in the gap.", "The cut breaks 11.2 Ga–Se (2.44 Å) bonds per nm², for the two new faces together.", "The slab is bare and stoichiometric. A learned potential (PET-OMat) chose its cut and starting positions, from which r²SCAN relaxed it, with its middle held. A reconstruction may have been missed.", "The remaining notes are on the crystal's structure and ground state.", "The gap in r²SCAN is typically 20 to 30% too narrow, by our tests."], "caution": "Some of these results are doubtful; see the notes after them.", "structure": {"cell": {"a": 6, "b": 12.294, "c": 5.978}, "sites": [["La", "4a", 0.0025, 0.0953, 0], ["Ga", "4a", 0.0787, 0.3985, 0.4099], ["O", "4a", 0.2507, 0.9986, 0.7469], ["Se", "4a", 0.0068, 0.7795, 1.0021], ["Se", "4a", 0.0279, 0.4155, 1.0062]], "relaxed_in": "r²SCAN", "starting_structure": "a calculated one from the Materials Project", "slab": {"atoms": 40, "thickness_A": 24.6, "surface_cell": {"a": 5.98, "b": 6.0, "gamma": 90.0}}}, "values": {"surface_energy_J_per_m2": 0.33, "ionisation_energy_eV": 6.95, "electron_affinity_eV": 4.88, "ionisation_energy_hse06_eV": 7.29, "electron_affinity_hse06_eV": 4.68, "gap_at_face_eV": 1.64, "filled_surface_states_above_valence_top_eV": 0.43, "tensile_surface_stress_averaged_over_directions_N_per_m": 0.5, "outer_atoms_move_out_from_slab_middle_A": {"Se": 0.2}}, "ground_state": {"method": "r²SCAN", "program": "dft", "energy_above_hull_meV_per_atom": 0, "magnetic_order": "none"}, "notes_on_the_results": {"notes": ["Relaxing forms new Ga–Se bonds of 2.52 Å in place of severed ones.", "It moves Ga atoms by up to 1.5 Å, so the values are of a face that has rearranged, and may no longer end as it was cut."]}, "run_times": {"this_property": ["The learned potential PET-OMat, first guess at the structure, which DFT may not use (20 atoms): 7 s on 4 vCPUs (Intel Xeon).", "The learned potential PET-OMat, screening and relaxations of candidate slabs, 3 runs (at most 128 atoms): from 80 s (1 face) to 11 min (12 faces) on 16 vCPUs (AMD EPYC), summing to 15 min.", "r²SCAN relaxation in a fixed cell, 8 runs (cell with vacuum): from 14 s (20 atoms, 9 k-points, 5 steps) to 69 s (60 atoms, 6 k-points, 9 steps) on 16 vCPUs (AMD EPYC), summing to 5.9 min.", "r²SCAN single point, 8 runs: from 19 s (20 atoms, 9 k-points, cell with vacuum) to 30 s (40 atoms, 3 k-points, cell with vacuum) on 4 vCPUs (AMD EPYC), summing to 3.6 min.", "r²SCAN single point, 7 runs (cell with vacuum): from 20 s (40 atoms, 8 k-points) to 41 s (60 atoms, 8 k-points) on 16 vCPUs (AMD EPYC), summing to 3.3 min.", "r²SCAN single point with band energies, 4 runs (cell with vacuum): from 71 s (40 atoms, 16 k-points, bands at 28 k-points) to 2.5 min (60 atoms, 8 k-points, bands at 22 k-points) on 16 vCPUs (AMD EPYC), summing to 7.7 min.", "r²SCAN single point with band energies, 2 runs (20 atoms, bands at 1 k-point): 17 s (24 k-points) and 18 s (18 k-points) on 4 vCPUs (AMD EPYC).", "HSE06 single point (20 atoms, 24 k-points): 53 s on 16 vCPUs (AMD EPYC).", "HSE06 single point, 4 runs (cell with vacuum): from 44 s (20 atoms, 9 k-points) to 93 s (40 atoms, 3 k-points) on 16 vCPUs (AMD EPYC), summing to 5.2 min.", "Together these used 10 vCPU-hours.", "These runs were for 4 cuts of its faces together."]}}